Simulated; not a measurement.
{"formula": "Na2FeU2(C2O4)6·4H2O", "space_group": "P-1", "property": "magnetic ordering temperature, exchange couplings and magnons", "method": {"name": "r²SCAN+U (U = 2.5 eV on Fe and 1 eV on uranium) fit to collinear orders' energies, with a classical Monte Carlo", "program": "The DFT code and UppASD 6.0.2", "known_error": "On oxides and fluorides with a U it was mostly too low, and came within a quarter of the measured ordering temperature for 7 of 9 in our first test but only 1 of 11 in a second, where it gave 0.1 to 2 times the measured one, and it was far too high for a ferromagnetic iodide."}, "notes": ["These values belong to the calculated collinear order, which may well not be the real one, and another order would have others.", "The couplings are from the energies of collinear orders, with the relaxed crystal held. 14 runs were made, in cells of up to 106 atoms. The k-meshes have 8 to 18 points.", "The Curie–Weiss temperature is much rougher than an ordering temperature, and can have the wrong sign where couplings compete.", "With a U the couplings and magnons may still be too strong. Classical spins order too low, which can hide that in the temperature.", "The remaining notes are on the crystal's structure and ground state.", "The ground state's moments on uranium are the spins alone, without the orbital moments that spin–orbit coupling brings. The real moments on uranium, and their order, may be quite different, or they may vanish.", "In our tests on oxides, the gap in r²SCAN with a U missed measured ones by 0.5 eV on average, and was about as often too wide as too narrow.", "r²SCAN+U can choose the wrong magnetic order, or give one to a crystal that really has none."], "caution": "Some of these results are doubtful; see the notes after them.", "structure": {"cell": {"a": 6.466, "b": 7.844, "c": 12.797, "alpha": 75.95, "beta": 84.95, "gamma": 68.62}, "sites": [["Na", "2i", 0.2525, 0.8333, 0.2883], ["Fe", "1a", 0, 0, 0], ["U", "2i", 0.2651, 0.3361, 0.3026], ["H", "2i", 0.1573, 0.1999, 0.8241], ["H", "2i", 0.2468, 0.9889, 0.8126], ["H", "2i", 0.325, 0.0524, 0.0995], ["H", "2i", 0.4238, 0.8481, 0.0766], ["C", "2i", 0.0257, 0.5905, 0.4787], ["C", "2i", 0.1883, 0.7541, 0.7266], ["C", "2i", 0.1999, 0.5859, 0.0576], ["C", "2i", 0.2817, 0.5478, 0.72], ["C", "2i", 0.308, 0.3835, 0.0412], ["C", "2i", 0.473, 0.9311, 0.4748], ["O", "2i", 0.0185, 0.1679, 0.2719], ["O", "2i", 0.043, 0.2861, 0.4681], ["O", "2i", 0.1353, 0.5989, 0.3925], ["O", "2i", 0.1374, 0.7204, 0.9788], ["O", "2i", 0.1445, 0.468, 0.7243], ["O", "2i", 0.1905, 0.0708, 0.8637], ["O", "2i", 0.1825, 0.5973, 0.1555], ["O", "2i", 0.2897, 0.9408, 0.0998], ["O", "2i", 0.3313, 0.2585, 0.1298], ["O", "2i", 0.328, 0.8293, 0.7309], ["O", "2i", 0.3627, 0.3543, 0.9511], ["O", "2i", 0.3879, 0.9971, 0.3819], ["O", "2i", 0.4845, 0.2328, 0.4715], ["O", "2i", 0.4884, 0.4763, 0.7113]], "relaxed_in": "r²SCAN+U (U = 2.5 eV on Fe and 1 eV on uranium)", "starting_structure": "a measured one from the Crystallography Open Database"}, "values": {"curie_temperature_K": null}, "ground_state": {"method": "r²SCAN+U", "program": "dft", "energy_above_hull_meV_per_atom": 45, "magnetic_order": "ferromagnetic", "kind_of_order_is_decided_in_this_method": false}, "notes_on_the_results": {"notes": ["Because of the f moments of U, none of the figures below is given as a value.", "They are fitted to E = −Σ J e·e over pairs of unit vectors, so a positive J favours parallel spins. There are 7 couplings, out to 6.5 Å, which take in those of longer bonds. Of the couplings, 2 are too small to tell from none, and taken as none. The fit misses the energies by 0.00 meV per spin, where those energies span 0.20 meV per spin. The spins are Fe 4.0 and U 2.0 μB, by the orders' net moments. Spin–orbit coupling is left out, and the functional describes the f moments of U badly, so what follows may be far from the truth. One of the orders lies 0.20 meV per spin below the calculated order.", "The chief couplings in meV, each with the first atom's number of such neighbours: Fe–U −0.02 (2 at 5.47 Å); U–U −0.08 (1 at 6.38 Å), −0.05 (1 at 6.38 Å), −0.04 (2 at 6.47 Å); Fe–Fe −0.04 (2 at 6.47 Å).", "All of one atom's couplings add up to: Fe −0.12, U −0.23 meV.", "Cooled in UppASD, the model ends in another collinear order, 0.19 meV per spin below this order. In that state the U–U pairs at 6.38 Å that are parallel in this order have a mean cosine of −1.00, and the U–U pairs at 6.47 Å that are parallel in this order have a mean cosine of −1.00.", "In a classical Monte Carlo (UppASD) the cooled state orders at 0.45 K, against 0.84 K in mean field. That state isn't the collinear order that was calculated. The Curie–Weiss temperature is −0.59 K for these classical spins.", "With the same couplings, quantum spins that all had one S would have mean-field and Curie–Weiss temperatures (S + 1)/S times as large as these classical ones. But the model's moments differ in size, and if the real spins do too, no such factor holds.", "The remaining notes are on the crystal's structure and ground state.", "The magnetic order is undecided, since the lowest states are too close to rank with confidence."]}, "run_times": {"this_property": ["r²SCAN+U single point, 14 runs (spin-polarised): from 63 s (53 atoms, 18 k-points) to 4.5 min (106 atoms, 12 k-points) on 16 vCPUs, summing to 43 min.", "UppASD, classical Heisenberg Monte Carlo temperature scan with the model's ground state (3 spins and 7 couplings per cell, supercells of some thousands of spins): 32 s on 16 vCPUs (AMD EPYC).", "Together these used 12 vCPU-hours."]}}